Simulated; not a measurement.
{"series": "F as an interstitial at the interfaces of IrAl (CsCl type)", "what_changes": "the other material or the faces that meet", "about": "These values are gathered from the members' own records, and the series may have further members that aren't given here. A pair of members is compared in the methods that have both. The methods disagree on it if two put it in opposite orders, each by more than any stated margin, and it's otherwise too close to tell if one is within that margin. Signs are counted likewise. A percentage is null where the mean size is within the margin. Agreement between methods doesn't show that they're right.", "quantities": [{"quantity": "segregation energy, in eV: the guest's lowest form at the interface less its lowest in the bulk, so negative where it's bound", "methods_and_checks": ["r²SCAN relaxations, from a learned potential's search, with the other methods as single points on those structures, scaled to their own lattices. They're at 0 K, with one guest in a small periodic cell. A guest is kept to its named sort of site, in the bulk too, though it may prefer another. In our tests on 6 cases at interfaces, twice the area moved the lowest segregation energy by 0.04 eV on average (8% of the mean size, and at most 0.11 eV), and the change in the work of separation by 0.07 eV on average (8% of the mean size, and at most 0.18 eV). Harder searches on other potentials found a form over 0.05 eV lower, in the bulk or at the interface, in none of 20 random cases, and on the faces in 4 of 20. None of those tests had a compound wire or SiO2. An added guest in a conducting compound has many forms. The perfect crystal's energy, from which a segregation energy counts, is corrected to a cell of 432 sites, by r²SCAN's change there, in every method. Too few measurements could be compared to pass or fail our segregation energies at interfaces. Against the only one, a loosely measured enthalpy at Al's interface with Al₂O₃, r²SCAN bound the guest too weakly, by 57% of the measured size."], "members": [{"member": "coincidence interface of IrAl(110) with Ta-terminated WC-type TaN(0001)", "r²SCAN": -2.9, "PBEsol": -2.66, "RPBE": -2.37}, {"member": "metastable form of the coincidence interface of IrAl(110) with O-terminated α-quartz SiO2(0001)", "note": "The clean interface is only metastable. In r²SCAN, at the interface, the cell without the guest is magnetic, which may be an artefact.", "r²SCAN": -5.74, "PBEsol": -5.39, "RPBE": -5.28}, {"member": "coincidence interface of IrAl(110) with O-terminated α-quartz SiO2(0001)", "note": "In r²SCAN, at the interface, the cell without the guest is magnetic, which may be an artefact. In PBEsol, at the interface, there's no value. Another form or spin state lies over 0.05 eV below r²SCAN's lowest there, in that method.", "r²SCAN": -5.69, "RPBE": -5.24}], "agreement": {"margin": 0.05, "all methods": {"on_each_member's_sign": {"agree": 3, "disagree": 0}, "on_each_pair's_order": {"agree": 2, "disagree": 0, "too_close_to_tell": 1}}, "RPBE against r²SCAN": {"on_each_member's_sign": {"agree": 3, "disagree": 0}, "on_each_pair's_order": {"agree": 2, "disagree": 0, "too_close_to_tell": 1}, "mean_difference": 0.48, "mean_absolute_difference_as_percent_of_the_mean_size": 10.0, "mean_absolute_difference_in_changes_between_members_as_percent_of_their_mean_size": 2.8}, "PBEsol against r²SCAN": {"on_each_member's_sign": {"agree": 2, "disagree": 0}, "on_each_pair's_order": {"agree": 1, "disagree": 0}, "mean_difference": 0.295, "mean_absolute_difference_as_percent_of_the_mean_size": 6.8, "mean_absolute_difference_in_changes_between_members_as_percent_of_their_mean_size": 3.9}}}, {"quantity": "change in the ideal work of separation, in eV for each guest, when the interface is parted into two free faces, with the guest on the face of the wire", "methods_and_checks": ["r²SCAN relaxations, from a learned potential's search, with the other methods as single points on those structures, scaled to their own lattices. They're at 0 K, with one guest in a small periodic cell. A guest is kept to its named sort of site, in the bulk too, though it may prefer another. In our tests on 6 cases at interfaces, twice the area moved the lowest segregation energy by 0.04 eV on average (8% of the mean size, and at most 0.11 eV), and the change in the work of separation by 0.07 eV on average (8% of the mean size, and at most 0.18 eV). Harder searches on other potentials found a form over 0.05 eV lower, in the bulk or at the interface, in none of 20 random cases, and on the faces in 4 of 20. None of those tests had a compound wire or SiO2. An added guest in a conducting compound has many forms. This sort missed its lab check, of the sign of a guest's effect on adhesion. With the guest in the lowest form that counted on either face, r²SCAN (in some cases r²SCAN+rVV10) had the right sign in 12 of 13 cases where it lowers a measured adhesion, and in 6 of 11 where it raises one (3 of 11 before we found values on oxides' faces unsound, and stopped counting them). With the guest kept on the wire's face those were 9 of 13 and 9 of 11. Most of the measurements are loose, and a bare face can be far more reactive than a real one."], "members": [{"member": "coincidence interface of IrAl(110) with Ta-terminated WC-type TaN(0001)", "note": "In r²SCAN, on the faces, the cell without the guest is magnetic, which may be an artefact. The clean IrAl parts more easily within itself, so this isn't where the joint would break, and its own atoms may also gain by staying on the other face.", "r²SCAN": -2.4, "PBEsol": -2.47, "RPBE": -2.84}, {"member": "metastable form of the coincidence interface of IrAl(110) with O-terminated α-quartz SiO2(0001)", "note": "The clean interface is only metastable. In r²SCAN, at the interface, the cell without the guest is magnetic, which may be an artefact. In r²SCAN, on the faces, the cell without the guest is magnetic, which may be an artefact. The clean IrAl parts more easily within itself, so this isn't where the joint would break, and its own atoms may also gain by staying on the other face. So its faces are metastable, and the value of a guest that disturbs them is unsure by up to about 3.0 eV. The bare oxygen-rich face is far more reactive than a real one, and the lowest way of pairing its oxygens wasn't searched for.", "r²SCAN": -1.52, "PBEsol": -1.62, "RPBE": -1.72}, {"member": "coincidence interface of IrAl(110) with O-terminated α-quartz SiO2(0001)", "note": "In r²SCAN, at the interface, the cell without the guest is magnetic, which may be an artefact. In PBEsol, at the interface, there's no value. Another form or spin state lies over 0.05 eV below r²SCAN's lowest there, in that method. The clean IrAl parts more easily within itself, so this isn't where the joint would break, and its own atoms may also gain by staying on the other face. So its faces are metastable, and the value of a guest that disturbs them is unsure by up to about 1.8 eV. The bare oxygen-rich face is far more reactive than a real one, and the lowest way of pairing its oxygens wasn't searched for.", "r²SCAN": -1.58, "RPBE": -1.78}], "agreement": {"margin": 0.05, "all methods": {"on_each_member's_sign": {"agree": 3, "disagree": 0}, "on_each_pair's_order": {"agree": 3, "disagree": 0}}, "RPBE against r²SCAN": {"on_each_member's_sign": {"agree": 3, "disagree": 0}, "on_each_pair's_order": {"agree": 3, "disagree": 0}, "mean_difference": -0.28, "mean_absolute_difference_as_percent_of_the_mean_size": 15.3, "mean_absolute_difference_in_changes_between_members_as_percent_of_their_mean_size": 27.3}, "PBEsol against r²SCAN": {"on_each_member's_sign": {"agree": 2, "disagree": 0}, "on_each_pair's_order": {"agree": 1, "disagree": 0}, "mean_difference": -0.085, "mean_absolute_difference_as_percent_of_the_mean_size": 4.3, "mean_absolute_difference_in_changes_between_members_as_percent_of_their_mean_size": 3.4}}}]}